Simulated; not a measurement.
{"formula": "Rb3NaOs2O8", "space_group": "P-3m1", "property": "altermagnetism and spin splitting", "method": {"name": "r²SCAN", "program": "dft", "known_error": "Its classing of a given order agreed with a second analysis for all 137 antiferromagnets in our tests, so it is as sure as the calculated order and structure."}, "notes": ["These values belong to the calculated collinear order, which may well not be the real one, and another order would have others.", "The values leave out spin–orbit coupling.", "The remaining notes are on the crystal's structure and ground state.", "With spin–orbit coupling a gap in r²SCAN is usually too narrow, so it needn't be nearer the real one than the gap without.", "The magnetic orders were compared without spin–orbit coupling, which is strong on Os, and can change which is lowest.", "r²SCAN can choose the wrong magnetic order, or give one to a crystal that really has none."], "caution": "The crystal's structure or ground state is in some doubt; see the notes after the results.", "structure": {"cell": {"a": 6.072, "c": 7.948}, "sites": [["Rb", "1a", 0, 0, 0], ["Rb", "2d", "1/3", "2/3", 0.3501], ["Na", "1b", 0, 0, 0.5], ["Os", "2d", "1/3", "2/3", 0.7863], ["O", "2d", "1/3", "2/3", 0.0085], ["O", "6i", 0.1768, 0.8232, 0.6938]], "relaxed_in": "r²SCAN", "starting_structure": "a calculated one, made by putting other elements into a structure from the Materials Project or the Crystallography Open Database and relaxing it with the learned potential PET-OMat"}, "values": {"is_altermagnet": false, "largest_spin_moment_within_a_sphere_μB": 0.65}, "ground_state": {"method": "r²SCAN", "program": "dft", "energy_above_hull_meV_per_atom": 53, "magnetic_order": "antiferromagnetic"}, "notes_on_the_results": {"notes": ["In the calculated order, spins are opposed in 2/3 of the Os–Os pairs at 4.88 Å and in 2/3 at 5.74 Å. The real crystal's pattern can be another.", "It isn't an altermagnet, since a translation takes one spin's atoms to the other's, which makes the two spins' bands the same at every k-point. None of the orders that were searched is one.", "The remaining notes are on the crystal's structure and ground state.", "Without a U, the gap in r²SCAN of a compound with moments on an open d shell can be several times too narrow."]}}